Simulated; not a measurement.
{"formula": "KMoO(PO4)Cl", "space_group": "P4/nmm", "property": "dielectric response", "method": {"name": "r²SCAN+U (U = 2.7 eV on Mo) finite displacements for the vibrations and the Born charges, by forces and Berry phases, and HSE06 perturbation theory for the electronic permittivity, at 0 K, in its magnetic order and averaged over that order's domains", "program": "dft", "known_error": "In our tests of this method on magnetic insulators in which HSE06 gave a value, most of them with a U, the electronic permittivity was typically 5% from the measured one (12 crystals, whose mean errors reached 10%), and the static one typically 7% (15, many measured at room temperature, whose mean errors reached 21%), but no tested crystal had a moment on a 4d or 5d metal."}, "notes": ["Perturbation theory here doesn't take r²SCAN with spin, so the electronic permittivity is HSE06's, on the same structure.", "The indices and the reflectance, at normal incidence, hold well below the gap and above the vibrations, and the polarisability is by Clausius and Mossotti's relation. A single permittivity is a mean over directions, and the single index and the reflectance follow from the mean electronic permittivity. The principal indices are listed lowest first, and the birefringence is their spread.", "Tensors have x along a and y in the plane of a and b, and a Born tensor is that of the atom at its site's listed position, with a row for each direction of the field. An element's sites are numbered in the structure's order.", "The listed frequencies are harmonic, at Γ and transverse, with each degenerate set given once, and a negative one is imaginary. Stability away from Γ wasn't calculated.", "The remaining notes are on the crystal's structure and ground state.", "The gap in r²SCAN+U may be too narrow, but a U on Mo or W can also open a gap in a crystal that is really a metal.", "r²SCAN+U can choose the wrong magnetic order, or give one to a crystal that really has none.", "A U can give moments to a compound with one d electron that really has none, as it does the metal SrVO₃, and VO₂, whose ions really pair."], "caution": "Some of these results are doubtful; see the notes after them.", "values": {"static_permittivity": 8.95, "electronic_permittivity": 2.81, "ionic_permittivity": 6.14, "refractive_index": 1.68, "principal_refractive_indices": [1.641, 1.695, 1.695], "birefringence": 0.054, "reflectance_below_the_gap": 0.064, "electronic_polarisability_Å3_per_formula_unit": 13.8, "static_permittivity_tensor": [[10.3, 0, 0], [0, 10.3, 0], [0, 0, 6.17]], "electronic_permittivity_tensor": [[2.87, 0, 0], [0, 2.87, 0], [0, 0, 2.69]], "born_charges_e": [{"site": "K", "mean": 1.22, "tensor": [[1.15, 0, 0], [0, 1.15, 0], [0, 0, 1.37]]}, {"site": "Mo", "mean": 4.86, "tensor": [[5.21, 0, 0], [0, 5.21, 0], [0, 0, 4.16]]}, {"site": "P", "mean": 4.13, "tensor": [[4.94, 0, 0], [0, 4.94, 0], [0, 0, 2.51]]}, {"site": "O1", "mean": -1.09, "tensor": [[-0.67, 0, 0], [0, -0.67, 0], [0, 0, -1.92]]}, {"site": "O2", "mean": -1.99, "tensor": [[-1.04, 0, 0], [0, -3.84, -0.69], [0, -0.41, -1.09]]}, {"site": "Cl", "mean": -1.18, "tensor": [[-0.88, 0, 0], [0, -0.88, 0], [0, 0, -1.76]]}], "infrared_active_frequencies_cm-1": [70, 96, 98, 134, 224, 229, 253, 397, 522, 678, 991, 1017, 1147], "permittivity_that_each_adds": [0.95, 0.69, 1.26, 0.71, 0.0, 0.37, 0.66, 0.93, 0.0, 0.03, 0.47, 0.02, 0.04], "other_optical_frequencies_cm-1": [-29, 60, 77, 86, 126, 130, 159, 183, 205, 213, 239, 328, 389, 396, 493, 515, 539, 663, 995, 1012, 1019, 1042, 1045], "highest_polar_longitudinal_frequency_cm-1": 1178}, "structure": {"origin_choice": 2, "cell": {"a": 6.464, "c": 7.342}, "sites": [["K", "2a", 0.75, 0.25, 0], ["Mo", "2c", 0.25, 0.25, 0.4073], ["P", "2b", 0.75, 0.25, 0.5], ["O", "2c", 0.25, 0.25, 0.6332], ["O", "8i", 0.25, 0.5625, 0.3716], ["Cl", "2c", 0.25, 0.25, 0.0518]], "relaxed_in": "r²SCAN+U (U = 2.7 eV on Mo)", "starting_structure": "a calculated one from the Materials Project"}, "ground_state": {"method": "r²SCAN+U", "program": "dft", "energy_above_hull_meV_per_atom": 0, "magnetic_order": "antiferromagnetic"}, "notes_on_the_results": {"notes": ["Of the 6.14 that the ions add to the mean permittivity, 1.26 comes from the vibration at 98 cm⁻¹ (kinetic energy 86% O), 0.95 from that at 70 cm⁻¹ (63% K and 17% O) and 0.93 from that at 397 cm⁻¹ (81% O and 18% Mo).", "The lowest optical vibration's kinetic energy is 100% O, and the highest one's 66% O and 34% P.", "The lowest frequency is too near zero to tell whether the crystal would distort, since for such a vibration a real one under 32 cm⁻¹ can't be told from an imaginary one.", "By site, the lowest vibration's kinetic energy is 100% O2.", "The structure's symmetry forbids piezoelectricity.", "For comparison, the crystal was relaxed again and calculated wholly in PBEsol, with a U of 4.38 eV on Mo. Its volume there is 0.5% smaller. Its gap on the k-mesh is then 2.27 eV. That gives a mean electronic permittivity of 3.06 and a static one of 10.5, with the lowest vibration at 5i cm⁻¹. That relaxation, and any run in PBEsol with phonons or Berry phases, count in this record's times, but not in its values."]}, "run_times": {"this_property": ["r²SCAN+U finite-difference Γ-point phonons with their ground state (36 atoms, 3×3×3 k-mesh, spin-polarised): 7.4 min on 16 vCPUs (AMD EPYC).", "r²SCAN+U single point with Berry-phase polarisation, 20 runs (36 atoms, 4×4×4 k-mesh, spin-polarised): 25 to 91 s each on 16 vCPUs, summing to 22 min.", "HSE06 single point (36 atoms, 2×2×2 k-mesh, spin-polarised): 5.2 min on 16 vCPUs (Intel Xeon).", "HSE06 DFPT permittivity and Born charges with their ground state (36 atoms, 2×2×2 k-mesh, further k-points of its own for the field's response, spin-polarised): 7.2 min on 32 vCPUs (AMD EPYC).", "PBEsol+U single point, 3 runs (36 atoms, spin-polarised): from 15 s (16 k-points) to 38 s (75 k-points) on 4 vCPUs, summing to 72 s.", "PBEsol+U search for the lowest filling of the orbitals (36 atoms, 9 k-points, spin-polarised, light settings): 12 s on 16 vCPUs (AMD EPYC).", "PBEsol+U relaxation (36 atoms, 16 k-points, spin-polarised, 5 steps): 32 s on 4 vCPUs (AMD EPYC 9R45).", "PBEsol+U single point with band energies, 3 runs (36 atoms, 75 k-points, spin-polarised): from 40 s (bands at 11 k-points) to 87 s (bands at 55 k-points) on 4 vCPUs (Intel Xeon 6975P-C), summing to 3.0 min.", "PBEsol+U DFPT Γ-point phonons, permittivity and Born charges with their ground state (36 atoms, 3×3×3 k-mesh, further k-points of its own for the field's response, spin-polarised): 3.3 min on 16 vCPUs (AMD EPYC).", "Together these used 14 vCPU-hours."]}}